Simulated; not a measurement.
{"step": "CHCHCCHCCH* + O* → CHCHCCHCC* + OH*", "face": "Ir(100)", "about": "Part of a network of reactions for the thermal atomic layer deposition of Ir on itself. The slab was cut from the crystal at rev-vdW-DF2's lattice (a = 3.859 Å), and is 7.7 Å thick, with its lowest 60% of atoms held. In rev-vdW-DF2 its surface energy is 22% above that of the lowest face that was tried, (111). In rev-vdW-DF2's tests of this slab with Cl, CO and an adatom, a finer k-mesh than the energies' moved an energy of adsorption by up to 0.009 eV (0.5%), a wider cell (where the site was the same) by 0.02 eV (0.9%), and more held layers by 0.06 eV (3.3%), where the percentages are of those energies' mean size. This face is as it was cut. A real clean Ir(100) takes on a denser, nearly hexagonal top layer, which many adsorbates undo, and which wasn't calculated.", "method": "Plane-wave PAW DFT in our DFT code. rev-vdW-DF2 made the structures and vibrations, from starts that learned potentials proposed, and r²SCAN+rVV10, optB88-vdW and RPBE are single points on those structures. optB88-vdW is close kin to rev-vdW-DF2, so their agreement shows little, and RPBE has no dispersion, so it binds large fragments too weakly. A star marks what is adsorbed. Each fragment is alone in its cell on a clean face, where a film that grows is crowded and rough. Energies are electronic, with no zero-point energy unless they say so. The slab is Ir80, with its lowest 48 atoms held, in a cell of 1.19 nm² by 25 Å, with a dipole correction. Its k-mesh is 2×2 shifted for structures and 3×3 shifted for energies, which are extrapolated from a Gaussian smearing of 0.2 eV. Each energy had a search for lower electronic states. rev-vdW-DF2's also tested for a magnet, and the other methods have spin only where it found one. Wavenumbers are with the slab held still, so by the reduced mass the stretch of a bond to one of its atoms is too low, by up to about half where that atom is much the lighter. Reactants and products are each at their lowest found, and apart, from runs that aren't among those timed here. Atoms count as bonded within 1.22 times the sum of their covalent radii plus 0.1 Å, and hollows of different stacking aren't told apart.", "search": "The learned potential PET-MAD began 18 scans and 40 guesses with the bonds half made, and refined the lowest, which it also tried at 24 other places. Another learned potential climbed from 32 copies of the lowest tops. DFT tried 2 of the lowest paths, and a lower one may exist. Moves between sites and conformers are taken to be faster than the step. One calculator jumped between all these structures, which is the likely cause of any warning on its trajectory's energy.", "known_errors": ["Against 15 barriers of small molecules on Ru, Rh, Ir and NiAl, derived from measurements (three are those of functionals that match molecular beams, one of them RPBE), the mean absolute error was 0.41 eV (46% of the mean size) in rev-vdW-DF2, 0.50 (55%) in r²SCAN+rVV10, 0.35 (39%) in optB88-vdW and 0.16 (18%) in RPBE. On average rev-vdW-DF2 put the 7 from the gas 0.56 eV (77%) too low, the 5 splittings on the surface 0.29 eV (31%) too low and the 3 recombinations 0.28 eV (22%) too high. In rev-vdW-DF2, 29 differences between them of over 0.2 eV (0.87 on average) were 58% off, and 86% had the right sign. So rev-vdW-DF2 missed our pass mark (0.2 eV and 25%, with differences under 50% off and 85% right in sign). RPBE met it. Trends between faces are barely tested. No measured case had a halogen, a precursor or a large ligand, or was on Mo or a silicide.", "A random 162 steps were searched again on PET-MAD alone, about three times as hard and from another seed. In rev-vdW-DF2 its top was over 0.1 eV lower (about 14% of a typical barrier) in 24, and that much higher in 11. Only 10 of the lower ones were converged saddles that lead to the products, and those were at most 0.5 eV lower.", "As a test of the program alone, VASP made r²SCAN+rVV10 single points on the same structures for 1099 steps of smaller fragments without spin. Its barriers differed from our DFT code's by a mean 0.004 eV (0.6% of their mean size), and by at most 0.03."], "outcome": "The top is a saddle that was converged on DFT's forces, with a negative curvature along its mode. DFT relaxations from its two sides gave the structures before and after it. Those could stop at 0.05 eV/Å, so either may be a shelf and no true minimum.", "top_above_the_reactants_eV": {"rev-vdW-DF2": 1.14, "r²SCAN+rVV10": 1.1, "optB88-vdW": 1.17, "RPBE": 1.15, "range": "0.07 eV, 6% of their mean size (0.07 eV without RPBE)"}, "reaction_energy_eV": {"rev-vdW-DF2": 0.16, "r²SCAN+rVV10": 0.05, "optB88-vdW": 0.21, "RPBE": 0.16, "range": "0.16 eV, 110% of their mean size (0.16 eV without RPBE)", "signs": "agree"}, "rates": {"about": "By transition-state theory, at kT/h over the highest in free energy of the top and the two sides, with no tunnelling, diffusion or count of equivalent paths. Where two fragments meet, a constant is per site, and is to be multiplied by both coverages. The adsorbate's atoms vibrate harmonically on a rigid slab, with imaginary modes and those under 50 cm⁻¹ raised to that, which understates the entropy of what is loosely bound.", "°C": [200, 300, 400], "forward": {"rev-vdW-DF2_zero_point_change_to_the_top_eV": -0.11, "rev-vdW-DF2_prefactor_over_the_top_at_300_°C_per_s": "7.5e+12", "log10_rate_constant_per_s": {"rev-vdW-DF2": [1.8, 3.8, 5.2], "r²SCAN+rVV10": [2.3, 4.2, 5.5], "optB88-vdW": [1.5, 3.5, 5.0], "RPBE": [1.7, 3.7, 5.1], "range": [0.8, 0.7, 0.5], "range_without_RPBE": [0.8, 0.7, 0.5]}}, "backward": {"rev-vdW-DF2_zero_point_change_to_the_top_eV": -0.12, "rev-vdW-DF2_prefactor_over_the_top_at_300_°C_per_s": "4.1e+12", "log10_rate_constant_per_s": {"rev-vdW-DF2": [3.4, 5.0, 6.2], "r²SCAN+rVV10": [2.7, 4.4, 5.7], "optB88-vdW": [3.6, 5.2, 6.3], "RPBE": [3.3, 4.9, 6.1], "range": [0.9, 0.8, 0.6], "range_without_RPBE": [0.9, 0.8, 0.6]}}}, "in_rev-vdW-DF2": {"apart": {"CHCHCCHCCH*": "C to 2 Ir (×4); C to 1 Ir (×2)", "O*": "O to 2 Ir", "CHCHCCHCC*": "C to 4 Ir; C to 2 Ir (×3); C to 1 Ir (×2)", "OH*": "O to 2 Ir"}, "along_the_path": {"before": {"eV_against_the_top_on_the_structures_mesh": -0.97, "parting_C1–H2_Å": 1.1, "forming_H2–O11_Å": 2.68, "bonded": "C to 2 Ir (×4); C to 1 Ir (×2); O to 2 Ir"}, "top": {"eV_against_the_top_on_the_structures_mesh": 0.0, "parting_C1–H2_Å": 1.39, "forming_H2–O11_Å": 1.26, "bonded": "C to 2 Ir (×4); C to 1 Ir (×2); O to 2 Ir"}, "after": {"eV_against_the_top_on_the_structures_mesh": -0.6, "parting_C1–H2_Å": 2.5, "forming_H2–O11_Å": 0.98, "bonded": "C to 2 Ir (×4); C to 1 Ir (×2); O to 2 Ir"}}, "at_the_top": {"bonds_to_the_slab_Å": {"C1–Ir(s)": [2.02, 2.12], "C3–Ir(s)": [2.01, 2.26], "C4–Ir(s)": [2.23], "C6–Ir(s)": [2.02, 2.14], "C7–Ir(s)": [2.45], "C9–Ir(s)": [2.05, 2.13], "O11–Ir(s)": [2.02, 2.04]}, "own_bonds_Å": {"C1–H2": 1.39, "C1–C3": 1.41, "C3–C4": 1.42, "C4–C6": 1.45, "C6–C7": 1.47, "C7–C9": 1.44, "H2–O11": 1.26}, "bader_charge_e": -1.36, "bader_charges_e": {"C1": -0.36, "C3": -0.25, "C4": -0.0, "C6": -0.23, "C7": -0.07, "C9": -0.25, "O11": -0.85}, "work_function_eV": {"clean": 5.81, "with_it": 5.1}, "d_band_centre_of_the_bonded_atoms_when_clean_eV": -2.02, "largest_move_of_a_slab_atom_Å": 0.25, "wavenumbers_cm-1": "1518i 187 234 284 298 356 365 371 397 449 471 491 523 542 558 608 653 765 857 866 935 965 1074 1157 1185 1189 1270 1285 1329 1433 3012 3030 3031", "structure_Å": "C1 0.00 0.00 1.53; H2 0.01 -1.36 1.82; C3 -1.04 0.95 1.62; C4 -1.68 2.05 2.25; H5 -1.21 2.53 3.11; C6 -2.78 2.73 1.60; C7 -3.30 4.04 2.01; H8 -4.01 4.06 2.84; C9 -2.64 5.26 1.63; H10 -2.69 6.10 2.34; O11 0.01 -2.58 1.52; Ir(s) -1.48 -0.18 0.02; Ir(s) 1.42 -0.07 0.10; Ir(s) -1.20 2.66 0.16; Ir(s) -4.12 2.51 0.10; Ir(s) -4.13 5.33 0.11; Ir(s) -1.33 5.32 0.06; Ir(s) -1.39 -2.85 0.06; Ir(s) 1.42 -2.86 0.10"}}, "run_times": ["a search for a fragment's poses with the learned potential PET-MAD (90 atoms): 1,258 s on 16 vCPUs (Intel Xeon).", "a search for a step's saddles with the learned potential PET-MAD (91 atoms): 713 s on 16 vCPUs (Intel Xeon).", "rev-vdW-DF2 search for a saddle and its ends in our DFT code, with the learned potential PET-MAD choosing the steps (91 atoms): 1,474 s on 16 vCPUs (Intel Xeon).", "rev-vdW-DF2 relaxation of a slab in our DFT code (80 atoms): 58 s on 16 vCPUs (Intel Xeon).", "rev-vdW-DF2 single point on a slab in our DFT code, with a search for lower electronic states, 3 runs (80 to 91 atoms): 29 to 641 s each on 16 vCPUs (AMD EPYC).", "r²SCAN+rVV10 single point on a slab in our DFT code, with a search for lower electronic states, 2 runs (80 to 91 atoms): 193 to 258 s each on 16 vCPUs (AMD EPYC).", "optB88-vdW single point on a slab in our DFT code, with a search for lower electronic states, 2 runs (80 to 91 atoms): 49 to 74 s each on 16 vCPUs (AMD EPYC).", "RPBE single point on a slab in our DFT code, with a search for lower electronic states, 2 runs (80 to 91 atoms): 56 to 75 s each on 16 vCPUs (AMD EPYC).", "searches for saddles and their ends with a learned potential, and not DFT (91 atoms): 13 s on one shared H100.", "rev-vdW-DF2 force constants of an adsorbate by finite differences in our DFT code, 2 runs (91 atoms): 595 to 2,141 s each on 16 vCPUs (AMD EPYC, Intel Xeon)."]}